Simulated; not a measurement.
{"formula": "Y2Hf2O5Se2", "space_group": "I4/mmm", "property": "doping limits", "method": {"name": "r²SCAN supercells of the charged native defects, at one k-point, corrected for their size, and set against HSE06's band edges", "program": "VASP 6.6.1, with our DFT code for the band edges and the permittivity, and pydefect 0.10.1 for the correction", "known_error": "Where two crystals' limits differed by 0.75 eV or more, the one with the lower value had reached the higher measured carrier density in 26 of 26 p-type pairs, mostly against three oxides, and 36 of 47 n-type ones, and in wide gaps the limits can be too hopeful by 0.7 eV or more."}, "notes": ["The limits are from vacancies of Y, Hf, O and Se; interstitial Y, Hf, O and Se; the antisites O on Y, O on Hf, Se on Y, Se on Hf, Y on O, Y on Se, Hf on O, Hf on Se, Hf on Y and Y on Hf. Net charges are in brackets, with any spin. With its electrons paired, each is taken at its usual charges, or, if it has none, at growing charges of both signs, up to one that is too great for it, and beyond 4 only as far as its ions' full charges lead. Unpaired electrons are tried where one of those states has a level for them. A listed state needn't be the defect's stable one anywhere in the gap, and at a high charge may include carriers that the host traps beside it. The supercell has 99 atoms, and its images lie 11.8 Å apart. There, at one mean-value k-point, away from Γ, VASP relaxed 145 defect structures with PBEsol, and then, with r²SCAN, each defect's best at each charge that it held. A relaxation stops, often at its first step in the second functional, once it is predicted to gain under 4 meV more in the first or 8 meV in the second, and that gain is counted. One that runs out of steps may have up to 50 meV left. The size correction (after Kumagai and Oba) uses a static permittivity of 13.2 to 16.7 by axis.", "A limit is the Fermi level at which the first of these native defects costs nothing, and says nothing of whether a dopant dissolves or is shallow.", "The remaining notes are on the crystal's structure and ground state.", "The gap in r²SCAN is typically 20 to 30% too narrow, by our tests.", "With spin–orbit coupling a gap in r²SCAN is usually too narrow, so it needn't be nearer the real one than the gap without."], "values": {"host_band_gap_eV": 3.1, "p_type_limit_above_valence_band_eV": -0.32, "n_type_limit_below_conduction_band_eV": 0.52, "growth_for_these_limits": "the best for each doping"}, "structure": {"cell": {"a": 3.944, "c": 24.362}, "sites": [["Y", "4e", 0, 0, 0.3343], ["Hf", "4e", 0, 0, 0.0796], ["O", "2a", 0, 0, 0], ["O", "8g", 0, 0.5, 0.1031], ["Se", "4e", 0, 0, 0.2065]], "relaxed_in": "r²SCAN", "starting_structure": "a calculated one, made by putting other elements into a structure from the Materials Project or the Crystallography Open Database and relaxing it with the learned potential PET-OMat"}, "ground_state": {"method": "r²SCAN", "program": "our DFT code", "energy_above_hull_meV_per_atom": 35, "magnetic_order": "none"}, "notes_on_the_results": {"notes": ["Aligned by the mean electrostatic potential, HSE06's valence-band top lies 0.28 eV below r²SCAN's, and its conduction-band bottom 0.23 eV above r²SCAN's, whose gap is 2.60 eV with the supercell's settings. These values leave out spin–orbit coupling, which narrows the ground state's gap by 0.14 eV. HSE06 can make a gap this wide too narrow, and both limits too hopeful. In our tests the limits were up to 0.7 eV too hopeful in main-group oxides and nitrides, and the gaps fell shortest in salts, while those of titanates and a tantalate were about right. The chemical potentials are bounded by the crystal's competing phases, calculated in our DFT code with r²SCAN at 0 K, and by O₂ at 1000 K and 1 bar, with free energies from CODATA and the NIST-JANAF tables. Any lower form of its own formula is ignored. These energies put the crystal 35 meV per atom above its competing phases of other formulas, so it is taken as level with them, which narrows the chemical potentials' range or fixes them.", "p-type limit: −0.32 eV, counted from the valence-band top into the gap, and so inside the band. Only with the Fermi level there would the Se vacancy (2+) cost nothing. In a gap this wide, the error in that edge leaves it open whether p-type doping is hindered. This is with chemical potentials, counted from the elements at 0 K, of −5.50 eV for Y, −5.29 eV for Hf, −3.06 eV for O and 0.00 eV for Se, in equilibrium with elemental Se, solid HfO₂ from the Materials Project, solid Y₂Se₃ from the Materials Project and solid Y₂O₂Se from the Materials Project.", "In that growth, with the Fermi level at the valence-band top, the formation energies, in the order in which the donors would pin it, are 0.63 eV for the Se vacancy (2+), 1.02 eV for interstitial Y (3+), 2.59 eV for Y on O (5+), 2.65 eV for interstitial Hf (4+), 0.70 eV for Hf on Y (+), 1.41 eV for the O vacancy (2+), 4.36 eV for Hf on O (6+), 3.02 eV for Y on O (4+, spin 1/2), 4.39 eV for Hf on O (5+, spin 1/2), 5.74 eV for Y on Se (5+), 4.97 eV for Hf on O (4+), 3.75 eV for interstitial Hf (3+, spin 1/2), 7.60 eV for Hf on Se (6+), 6.46 eV for Hf on Se (5+, spin 1/2), 3.91 eV for Y on O (3+), 5.27 eV for Y on Se (4+, spin 1/2), 1.48 eV for Se on Y (+), 3.06 eV for interstitial Y (2+, spin 1/2), 6.22 eV for Hf on Se (4+), 5.76 eV for Y on Se (3+), 2.10 eV for the Se vacancy (+, spin 1/2), 6.35 eV for Hf on O (3+, spin 1/2), 2.21 eV for the O vacancy (+, spin 1/2), 7.16 eV for Hf on Se (3+, spin 1/2), 5.75 eV for Y on O (2+, spin 1/2), 6.64 eV for O on Y (2+, spin 1/2), 7.28 eV for Y on Se (2+, spin 1/2), 8.05 eV for Hf on O (2+), 8.34 eV for Hf on Se (2+, spin 1), 6.36 eV for O on Y (+), 7.97 eV for Y on O (+), 9.20 eV for Y on Se (+, spin 1), 10.08 eV for Hf on Se (+, spin 3/2) and 10.19 eV for Hf on O (+, spin 1/2). Where a defect costs more at a greater charge, by these energies it never takes that charge with the Fermi level in the gap. Around the Se vacancy (2+), its 5 nearest Y (at first 2.96 to 3.12 Å away) move about 0.15 Å outwards, its nearest Hf (at first 3.09 Å away) moves by under 0.05 Å on average, its 4 nearest O (at first 3.20 Å away) move about 0.15 Å inwards, and its 4 nearest Se (at first 3.50 Å away) move about 0.15 Å inwards.", "n-type limit: 0.52 eV, counted from the conduction-band bottom into the gap. With the Fermi level there, interstitial Se (2−) costs nothing. This is with chemical potentials, counted from the elements at 0 K, of −1.74 eV for Y, −0.28 eV for Hf, −5.56 eV for O and −2.51 eV for Se, in equilibrium with solid HfO₂ from the Materials Project, solid Y₂Se₃ from the Materials Project, solid Y₂O₂Se from the Materials Project and solid Y₃Se₄ (structure by analogy). The limit depends on how stable solid Y₃Se₄ really is, for which only a predicted structure was used.", "In that growth, with the Fermi level at the conduction-band bottom, the formation energies, in the order in which the acceptors would pin it, are −1.04 eV for interstitial Se (2−), −0.66 eV for the Y vacancy (3−), −0.61 eV for Se on Y (5−), 0.01 eV for Y on Hf (−), 0.23 eV for interstitial O (2−), 1.38 eV for O on Y (5−), 1.97 eV for the Hf vacancy (4−), 3.39 eV for O on Y (4−, spin 1/2), 3.87 eV for Hf on O (4−), 3.77 eV for Hf on O (3−, spin 1/2), 5.10 eV for Se on Hf (4−), 3.95 eV for Se on Y (3−), 4.14 eV for O on Y (3−), 4.95 eV for Y on O (3−), 7.84 eV for O on Hf (4−), 4.11 eV for Hf on O (2−), 6.24 eV for Y on Se (3−), 6.69 eV for Se on Hf (3−, spin 1/2), 4.72 eV for Y on O (2−, spin 1/2), 5.52 eV for Se on Y (2−, spin 1/2), 5.83 eV for Hf on Se (2−), 5.92 eV for O on Y (2−, spin 1/2), 11.10 eV for O on Hf (3−, spin 1/2), 4.39 eV for Y on O (−, spin 1), 8.97 eV for Se on Hf (2−), 4.66 eV for Hf on O (−, spin 1/2), 6.23 eV for Y on Se (−), 6.60 eV for Se on Y (−), 14.29 eV for O on Hf (2−) and 8.36 eV for O on Y (−). Where a defect costs more at a greater charge, by these energies it never takes that charge with the Fermi level in the gap. For O on Hf (6−) there is only a rough estimate from PBEsol, by which it would pin the Fermi level later. Interstitial Se (2−) has 4 Hf at 2.91 Å and 10 O at 2.98 to 3.49 Å, and 2 O atoms have moved 0.7 Å away from it.", "O on Y (3+), O on Hf (2+), O on Hf (+), Se on Y (3+), Se on Y (2+), Se on Hf (2+), Se on Hf (+), Se on Y (4−) and Se on Hf (−) are left out, since each doesn't hold that charge here, and takes electrons from the valence band or from distant atoms. The Se vacancy (2−), the Se vacancy (−), Se on Hf (6−), Se on Hf (5−), Y on Se (2−), Hf on Se (4−), Hf on Se (−) and Hf on Se (3−) are left out, since each doesn't hold that charge here, and gives electrons to the conduction band or to distant atoms. Whether a defect holds a charge was tested only in PBEsol or r²SCAN, so a state that is left out might be held with the Fermi level between r²SCAN's band edge and HSE06's. The p-type limit lies beyond r²SCAN's own band edge, so such a state could pin the Fermi level sooner. One of the runs for O on Hf (6−) gave no usable energy, so a cheaper form may have been missed. A hole or an electron in a wide orbital that is made of a band's own states is taken to move with that band's edge from r²SCAN to HSE06. The formation energies above include that change, which is 0.55 eV for O on Y (+), 0.83 eV for O on Y (2+, spin 1/2), 0.28 eV for O on Y (4−, spin 1/2), 0.46 eV for Y on O (3−), 0.23 eV for Y on O (2−, spin 1/2), 0.46 eV for Y on Se (−), 0.46 eV for Y on Se (3−) and 0.46 eV for Hf on Se (2−)."]}, "run_times": {"this_property": ["Our DFT code, HSE06 single point (11 atoms, 49 k-points): 27 s on 16 vCPUs (AMD EPYC).", "Our DFT code, r²SCAN single point with band energies (11 atoms, 144 k-points, bands at 4 k-points): 10 s on 4 vCPUs (AMD EPYC).", "Our DFT code, r²SCAN DFPT Γ-point phonons, permittivity and Born charges with their ground state (11 atoms, 100 k-points, further k-points of its own for the field's response): 35 s on 16 vCPUs (AMD EPYC).", "pydefect, finite-size charge corrections, 213 runs: 2 to 4 s each on 4 vCPUs, summing to 9.2 min.", "Its runs, timed or not, include those on the perfect crystal, and any on an element, but not those behind its hull of competing phases."]}}